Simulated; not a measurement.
{"formula": "Rb3AcO3", "space_group": "Imma", "property": "orbital make-up of the electronic states", "method": {"name": "r²SCAN+rVV10, with Löwdin's projections of the states", "program": "our DFT code", "known_error": "In our tests on 61 crystals, our DFT code and VASP agreed within 0.05 eV on a centre and 1 point on a share nine times in ten, but another choice of orbitals often changes a share by 10 to 60% of itself, and typically moves a centre by 0.1 eV, or by 0.3 for an early metal's d and 0.7 for a metal's p."}, "notes": ["Our DFT code projects the states on free atoms' orbitals, made orthogonal by Löwdin's method, and our own script averages over energy, so counts and shares are approximate.", "A shell's centre is the mean energy of the middle 80% of its filled states, over all its element's atoms, and its marks are the means around their 10% and 90% points. Its count includes its share of the bonds, so a formally empty shell has one too.", "What a shell has below the lowest energy that is counted, as in the 2s bands of N, O and F, is left out, so its count can be short.", "Energies are from the valence-band top, and states are counted down to −12 eV, or −17 for Rb 4p. A shell may have gaps between its marks, so its centre is a mean and needn't be a level. Weight in a distant band can pull a mark far out, and the centre too.", "The shares of the highest filled and the lowest empty state are means over any states that are degenerate with them. Those within 0.3 eV can differ, since a flatter band nearby can outweigh that state.", "The d shell of Ac is wide enough to take in part of the neighbours' states, so its weight in the filled states can be too high.", "The f shell of Ac is empty in the free atom, so its count is mixed in from other states, and its weight in the filled states depends much on the projection.", "r²SCAN puts the empty f levels of Ac too low, so their share of the lowest empty states can be too high.", "These states are calculated without spin–orbit coupling, which would split Rb 4p.", "The remaining notes are on the crystal's structure and ground state.", "With spin–orbit coupling a gap in r²SCAN+rVV10 is usually too narrow, so it needn't be nearer the real one than the gap without."], "caution": "Some of these results are doubtful; see the notes after them.", "values": {"filled_shells": {"Rb 4p": {"electrons_per_atom": 5.9, "centre_eV": -10.96, "lower_mark_eV": -11.4, "upper_mark_eV": -10.5}, "Ac 6d": {"electrons_per_atom": 1.3, "centre_eV": -1.53, "lower_mark_eV": -4.2, "upper_mark_eV": -0.8}, "Ac 5f": {"electrons_per_atom": 0.5, "centre_eV": -1.23, "lower_mark_eV": -7.1, "upper_mark_eV": -0.4}, "O 2p": {"electrons_per_atom": 5.0, "centre_eV": -1.11, "lower_mark_eV": -1.8, "upper_mark_eV": -0.3}}, "shares_within_0.3_eV_of_the_valence_band_top_percent": {"O 2p": 88, "Ac 5f": 2, "Ac 6d": 1, "the rest": 9}, "shares_within_0.3_eV_of_the_conduction_band_bottom_percent": {"Ac 6d": 6, "Ac 5f": 4, "O 2p": 4, "the rest": 86}, "shares_of_the_highest_filled_state_percent": {"O 2p": 89, "Ac 5f": 1, "the rest": 9}, "shares_of_the_lowest_empty_state_percent": {"Ac 6d": 6, "Ac 5f": 4, "O 2p": 1, "the rest": 89}}, "structure": {"cell": {"a": 7.542, "b": 7.898, "c": 11.62}, "sites": [["Rb", "4e", 0, 0.25, 0.2222], ["Rb", "8f", 0.2502, 0, 0], ["Ac", "4e", 0, 0.25, 0.7788], ["O", "4e", 0, 0.25, 0.9799], ["O", "8g", 0.25, 0.5444, 0.25]], "relaxed_in": "r²SCAN+rVV10", "starting_structure": "a calculated one from the Alexandria database"}, "ground_state": {"method": "r²SCAN+rVV10", "program": "our DFT code", "energy_above_hull_meV_per_atom": 47, "magnetic_order": "none"}, "notes_on_the_results": {"notes": ["The highest energy at which Rb 4p holds most of the states is −10.43 eV, and the next band begins 8.30 eV above that.", "The rest of the states lies in shells that aren't named, such as most elements' outer s, or in no orbital, as between the atoms. At the conduction-band bottom it is so large that the named shells are a poor description. Most metals' empty p shells aren't projected on, so their neighbours' counts and shares take in part of that weight.", "The remaining notes are on the crystal's structure and ground state.", "At its size, the gap in r²SCAN+rVV10 is typically 20 to 40% too narrow, by our tests, and can be under half the real one."]}, "run_times": {"this_property": ["Our DFT code, r²SCAN+rVV10 single point with density of states (14 atoms, 5×5×5 k-mesh, 10×10×10 k-mesh for the density of states): 1.7 min on 16 vCPUs (Intel Xeon)."]}}